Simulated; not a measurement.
{"formula": "SiP2O7", "space_group": "Pa-3", "property": "relaxed structure and ground state", "method": {"name": "optB88-vdW", "program": "VASP 6.6.1", "in_general": "The crystal is relaxed with density functional theory in VASP, a plane-wave PAW code, using optB88-vdW, a nonlocal van der Waals functional, with spin. DFT starts from a learned potential's guess (PET-MAD or PET-OMat) where that lies near the starting structure, and from the starting structure too where the guess goes far. A few collinear magnetic orders are tried wherever a moment survives, and the relaxation keeps the starting symmetry unless such an order lowers it. All this is at 0 K, for perfectly ordered crystals, without zero-point energy, spin–orbit coupling or a Hubbard U. VASP gives the energies, forces and stresses, and our own optimiser moves the atoms and the cell, with the stress corrected for the finite cutoff.", "caveats": ["This is the small average cell, with straight P–O–P links. The real cubic crystal has a cell 27 times as large, in which most are bent."]}, "structure": {"cell": {"a": 7.688}, "sites": [["Si", "4a", 0, 0, 0], ["P", "8c", 0.3795, 0.3795, 0.3795], ["O", "4b", 0.5, 0.5, 0.5], ["O", "24d", 0.0614, 0.6924, 0.3921]], "relaxed_in": "optB88-vdW", "starting_structure": "a calculated one from the Materials Project", "before_relaxation": {"space_group": "Pa-3", "cell": {"a": 7.734}, "sites": [["Si", "4a", 0, 0, 0], ["P", "8c", 0.381, 0.381, 0.381], ["O", "4b", 0.5, 0.5, 0.5], ["O", "24d", 0.0609, 0.6952, 0.3988]]}}, "values": {"volume_Å3_per_atom": 11.36, "density_g_per_cm3": 2.95, "formation_energy_eV_per_atom": -2.376, "band_gap_eV": 5.62, "least_direct_gap_eV": 5.62, "magnetic_order": "none"}, "notes_on_the_results": {"notes": ["Relaxed SiP₂O₇: space group Pa-3, 40 atoms in the primitive cell, 11.36 Å³ per atom, 2.95 g/cm³", "Neighbours: Si has 6 O at 1.76 Å [SiO₆ octahedron]. P has 4 O (3 at 1.51 and 1 at 1.60 Å). O1 has 2 P at 1.60 Å (180° apart). O2 has 1 P at 1.51 Å and 1 Si at 1.76 Å (P–O–Si 156°).", "Formation energy: −2.376 eV per atom, from Si (space group Fd-3m), black P (space group Cmce; measured enthalpies start from red P or else from white P, which lies higher) and O₂ molecules.", "Magnetism: no moments survive from a start with parallel spins.", "Band gap (optB88-vdW): 5.62 eV, direct, at Γ."]}, "run_times": {"this_calculation": ["The learned potential PET-MAD, first guess at the structure, which DFT may not use (40 atoms): 16 s on 4 vCPUs (AMD EPYC).", "VASP, optB88-vdW single point, 2 runs (40 atoms): 71 s (3×3×3 k-mesh, spin-polarised, light settings) and 2.4 min (54 k-points) on 32 vCPUs.", "The learned potential PET-OMat, finite-difference Hessian to precondition DFT's relaxation (40 atoms): 11 s on 4 vCPUs (AMD EPYC).", "VASP, optB88-vdW relaxation (40 atoms, 3×3×3 k-mesh, 3 steps): 2.6 min on 32 vCPUs (Intel Xeon).", "VASP, optB88-vdW single point with band energies (40 atoms, 3×3×3 k-mesh, bands at 17 k-points): 2.7 min on 32 vCPUs (AMD EPYC).", "Together these used 4.8 vCPU-hours."]}}